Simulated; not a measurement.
{"formula": "Y3Pd12Sb", "space_group": "P4/mmm", "property": "optical response and colour of a metal", "method": {"name": "r²SCAN", "program": "dft", "known_error": "In our tests on 21 metals, its reflectance near 633 nm missed the measured one by 4 percentage points in the median, but by 19 to 28 in copper, TiN and AuAl₂, and in an earlier test by 38 in VN."}, "notes": ["The spectrum is that of independent particles, without local fields or spin–orbit coupling. The free electrons' damping isn't calculated, but taken as 0.1 eV. The transitions between bands are smeared by 0.1 eV, and their lifetimes, which would smooth peaks and dips, are left out.", "A reflectance is a flat surface's at normal incidence, and the colour is that of its mirror reflection in daylight. They and ε are means over polarisations. The film is free-standing and has that mean ε, and the sunlight is AM1.5G. The sphere is far smaller than the wavelength, and a value for a range is a mean over photon energy. The dip is the lowest clear local minimum from 390 to 750 nm, and its place is only rough.", "The lowest plasmon is taken as the first energy at which ε₁ rises through zero with an ε₂ under 2, or under 5 if that zero is sharp. The strongest peak of energy loss can lie far higher. Over 8 eV ε₁ often grazes zero, so the plasmon can be many eV wide, and another zero could have counted. Its energy hasn't been tested against measurement."], "structure": {"cell": {"a": 4.087, "c": 16.209}, "sites": [["Y", "1a", 0, 0, 0], ["Y", "2g", 0, 0, 0.2505], ["Pd", "1c", 0.5, 0.5, 0], ["Pd", "1d", 0.5, 0.5, 0.5], ["Pd", "2h", 0.5, 0.5, 0.256], ["Pd", "4i", 0, 0.5, 0.1267], ["Pd", "4i", 0, 0.5, 0.3816], ["Sb", "1b", 0, 0, 0.5]], "relaxed_in": "r²SCAN", "starting_structure": "a calculated one from the Alexandria database"}, "values": {"unscreened_plasma_energy_of_free_electrons_eV": 3.09, "least_unscreened_plasma_energy_over_polarisations_eV": 2.64, "polarisation_of_plasmon_and_onset": "across c", "lowest_plasmon_eV": 9.56, "interband_onset_eV": null, "reflectance_percent": {"450 nm": 54, "550 nm": 52, "633 nm": 47, "650 nm": 48}, "permittivity_at_633_nm": {"ε1": 7.2, "ε2": 18}, "dip_in_reflectance": {"wavelength_nm": 620, "reflectance_percent": 47}, "interband_ε2": {"0.5 eV": 44, "0.75 eV": 33, "1 eV": 27, "1.25 eV": 21, "1.5 eV": 20, "2 eV": 18, "3 eV": 19, "5 eV": 9.2}, "colour_CIELAB": {"L*": 76, "a*": -2, "b*": -4, "C*": 4}, "sunlight_absorbed_by_an_opaque_piece_percent": 47, "daylight_through_a_10_nm_film_percent": 21, "width_of_hyperbolic_range_eV": 0.0, "absorption_of_a_small_sphere_in_water_um2_per_um3": {"400 to 700 nm": 11, "700 to 1350 nm": 5.3}, "mean_interband_ε2_from_800_to_2500_nm": 27}, "ground_state": {"method": "r²SCAN", "program": "dft", "energy_above_hull_meV_per_atom": 10, "magnetic_order": "none"}, "notes_on_the_results": {"notes": ["The free electrons' plasma energy is 3.09 eV (3.3 across c and 2.6 along c). The plasmon is given for light polarised across c, where the crystal conducts best. That polarisation's ε₁ first rises through zero at 0.81 eV, but with an ε₂ of 23 that is too damped to count as a plasmon. The lowest zero that is sharp, or has little loss, is the plasmon at 9.56 eV.", "Up to 8 eV, the mean ε₂ of the transitions between bands has a local peak of 12 at 4.3 eV. For light polarised across c, the ε₂ of the transitions between bands is already over 1 at 0.3 eV, the lowest energy that is looked at, so no onset is given. A clear window, in which it stays under 1 just above the plasmon, is looked for only where the plasmon lies under 5 eV.", "At 633 nm, depending on the polarisation, it reflects 50% across c and 42% along c, a contrast of 8 points.", "Between 0.5 and 5 eV, a small sphere of it in water absorbs with its most prominent peak at 3.76 eV, where its cross-section for each volume is 43 μm² per μm³ and ε is −1.7 + 8.0i for the polarisation that absorbs most. By 5 eV that cross-section has risen further, to 57. The sphere's plasmon needs ε₁ near −3.5 and a small ε₂.", "From 0.81 eV to 1.34 eV, ε₁ is negative for one polarisation and positive for another, and that is the widest of several such stretches. But to count as hyperbolic it has to be larger in size than ε₂ in both, and no such range is 0.05 eV wide. Within that stretch it comes nearest at 1.12 eV, where ε is 7.4 + 24i across c and −6.5 + 30i along c."]}, "run_times": {"this_property": ["r²SCAN single point with independent-particle optics (16 atoms, 256 k-points, 128-point k-mesh for the optics, 289 bands, k·p interpolation between the k-points): 4.5 min on 4 vCPUs (AMD EPYC)."]}}